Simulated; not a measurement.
{"formula": "Cs2KCa2Br7", "space_group": "I4/mmm", "property": "relaxed structure and formation energy", "method": {"name": "r²SCAN+rVV10", "program": "dft"}, "notes": ["A learned potential took the relaxation's first steps, and DFT finished it. No distortion of lower symmetry was looked for, except any that an order of spins or orbitals brings, so the crystal may be unstable against one.", "The hull is built from a list of measured and predicted phases of these elements, in the same method. Most of those were relaxed by a learned potential and then loosely by DFT, which in a few left the potential's cell as it was.", "A label such as Br1 counts that element's sites, in the structure's order.", "The formation energy is relative to bcc Cs, bcc K, fcc Ca and solid Br₂.", "Our list of phases has no other structure of this formula, so none was compared.", "The gap of a halide in r²SCAN+rVV10 is typically 25 to 35% too narrow, by our tests."], "values": {"formation_energy_eV_per_atom": -2.167, "energy_above_hull_meV_per_atom": 43, "cohesive_energy_eV_per_atom": 3.61, "band_gap_eV": 4.82, "gap_is_direct": false, "least_direct_gap_eV": 5.07, "density_g_per_cm3": 3.44, "volume_Å3_per_atom": 37.94, "magnetic_order": "none", "dimensions_of_bonding": 3, "is_polar": false, "nearest_neighbours_Å": {"Ca–Br": 2.81, "Cs–Br": 3.55, "K–Br": 3.87}, "neighbours": {"Cs": "9 Br (1 at 3.55, 4 at 3.79 and 4 at 4.00 Å)", "K": "12 Br (8 at 3.87 and 4 at 3.97 Å) [KBr₁₂ cuboctahedron]", "Ca": "6 Br (4 at 2.81, 1 at 2.83 and 1 at 2.84 Å) [CaBr₆ octahedron, angles 86 to 94°]", "Br1": "2 Ca at 2.84 Å (180° apart) and 4 K at 3.97 Å", "Br2": "1 Ca at 2.83 Å and 5 Cs (1 at 3.55 and 4 at 4.00 Å)", "Br3": "2 Ca at 2.81 Å (173° apart), 2 Cs at 3.79 Å and 2 K at 3.87 Å"}, "lowest_mixture_of_other_formulas": [{"formula": "CsCaBr3", "space_group": "I4/mcm", "share_of_atoms": 0.833, "formation_energy_eV_per_atom": -2.256, "structure_is_by_analogy": true}, {"formula": "KBr", "space_group": "Fm-3m", "share_of_atoms": 0.167, "formation_energy_eV_per_atom": -1.979, "structure_is_from": "the Materials Project"}], "energy_above_that_mixture_meV_per_atom": 43}, "structure": {"cell": {"a": 5.615, "c": 28.879}, "sites": [["Cs", "4e", 0, 0, 0.1805], ["K", "2a", 0, 0, 0], ["Ca", "4e", 0, 0, 0.4016], ["Br", "2b", 0, 0, 0.5], ["Br", "4e", 0, 0, 0.3035], ["Br", "8g", 0, 0.5, 0.0924]], "relaxed_in": "r²SCAN+rVV10", "before_relaxation": {"source": "a calculated one from the Alexandria database", "space_group": "I4/mmm", "cell": {"a": 5.73, "c": 29.441}, "sites": [["Cs", "4e", 0, 0, 0.1814], ["K", "2a", 0, 0, 0], ["Ca", "4e", 0, 0, 0.4019], ["Br", "2b", 0, 0, 0.5], ["Br", "4e", 0, 0, 0.3048], ["Br", "8g", 0, 0.5, 0.0925]]}}, "notes_on_the_results": {"notes": ["Through its 6 Br, Ca shares corners with 5 Ca (Ca–Br–Ca 173 to 180°). That count leaves out Cs and K.", "No moments survive from a start with parallel spins.", "The band gap is indirect, from the zone-boundary point k = (0.5, 0.5, 0) to Γ. The least direct gap lies at Γ. Here k is in the reciprocal axes of the conventional cell."], "on_the_method": {"known_error": "On compounds with a large volume per atom in our tests, it missed measured formation enthalpies by 0.06 eV per atom and volumes by 1.7% on average. Its competing phases and elements may have used any of our builds. Put on one zero, their energies agreed within 0.13 meV per atom in nine of ten, but about one magnetic run in fifty ended in another state."}}, "run_times": {"relaxation_and_ground_state": ["The learned potential PET-MAD, first guess at the structure, which DFT may not use (12 atoms): 14 s on 4 vCPUs (AMD EPYC).", "r²SCAN+rVV10 single point (12 atoms, 25 k-points, spin-polarised): 12 s on 4 vCPUs (Intel Xeon).", "r²SCAN+rVV10 relaxation (12 atoms, 25 k-points, 6 steps): 26 s on 4 vCPUs (Intel Xeon).", "r²SCAN+rVV10 relaxation (12 atoms, 100 k-points, 2 steps): 7 s on 16 vCPUs (Intel Xeon).", "r²SCAN+rVV10 single point with band energies (12 atoms, 25 k-points, bands at 30 k-points): 14 s on 16 vCPUs (Intel Xeon).", "r²SCAN+rVV10 single point with band energies (12 atoms, 25 k-points, bands at 14 k-points): 17 s on 4 vCPUs (Intel Xeon).", "Together these used 10 vCPU-minutes."]}}